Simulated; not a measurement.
{"formula": "LiAg2GaF6", "space_group": "P2_1/c", "property": "band gap", "method": {"name": "HSE06, without phonons or spin–orbit coupling, but for the values that name the coupling", "program": "dft"}, "notes": ["The change that spin–orbit coupling makes to the gap is from HSE06 made self-consistent with it."], "structure": {"cell": {"a": 5.506, "b": 5.489, "c": 9.464, "beta": 125.64}, "sites": [["Li", "2a", 0, 0, 0], ["Ag", "4e", 0.2467, 0.0102, 0.7495], ["Ga", "2d", 0.5, 0, 0.5], ["F", "4e", 0.2133, 0.2292, 0.467], ["F", "4e", 0.2398, 0.7442, 0.4665], ["F", "4e", 0.3221, 0.0044, 0.258]], "relaxed_in": "r²SCAN", "starting_structure": "a calculated one from the Alexandria database"}, "values": {"band_gap_eV": 4.18, "gap_type": "direct", "valence_top_at": "Γ", "conduction_bottom_at": "Γ", "least_direct_gap_eV": 4.18, "band_gap_with_spin_orbit_eV": 4.02, "least_direct_gap_with_spin_orbit_eV": 4.02}, "ground_state": {"method": "r²SCAN", "program": "dft", "energy_above_hull_meV_per_atom": 0, "band_gap_eV": 2.64, "magnetic_order": "none"}, "notes_on_the_results": {"on_the_method": {"known_error": "In our tests on ten ionic halides to which it gave 4 to 6 eV, HSE06 was 1.1 to 2.6 eV narrower than the measured band gap."}}, "run_times": {"this_property": ["HSE06 single point with band energies, 2 runs (20 atoms, bands at 5 k-points): 22 s (24 k-points) and 30 s (48 k-points) on 16 vCPUs (Intel Xeon).", "r²SCAN+SOC single point with band energies (20 atoms, 36 k-points, with a search for the band edges over many further k-points): 8 s on 16 vCPUs (AMD EPYC).", "HSE06+SOC single point (20 atoms, 24 k-points): 1.8 min on 16 vCPUs (Intel Xeon).", "Together these used 45 vCPU-minutes."]}}